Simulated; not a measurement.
{"formula": "CuInP2S6", "space_group": "Cc", "property": "Seebeck coefficient against doping and temperature", "of": {"carriers": "electrons"}, "method": {"name": "Boltzmann equation at a constant relaxation time, on r²SCAN's bands with spin–orbit coupling and without rVV10", "program": "The DFT code and BoltzTraP2 26.3.1", "known_error": "In our only tests with gaps over 1 eV in r²SCAN, on three oxides and TiCoSb, whose gaps reach 2.2 eV, it fell short of all 14 measured coefficients, typically by a third. Our checks add no k-points between the lines that a note describes, so a value can occasionally be off by several times what they show, above all where many bands cross near an edge, as in a supercell."}, "notes": ["Each mass is that of one parabolic band with as many electrons and the same conductivity or Seebeck coefficient.", "The values without an axis are for grains of all orientations side by side. In so low a symmetry the axes are the conductivity's principal ones, which are found anew at each doping and temperature.", "While one sign of carrier conducts, the coefficient depends on how the relaxation time changes with energy, and not on its length. The second set of values has scattering in proportion to the density of states, which in doped crystals missed measurements by more, nearly always falling short, and sometimes had the wrong sign.", "Doping only moves the Fermi level in the static crystal's bands, which is crude at 10²¹ per cm³. Phonon drag and polarons are left out, and whether the crystal can be so doped or so heated isn't calculated.", "The remaining notes are on the crystal's structure and ground state.", "r²SCAN+rVV10 puts Cu's and Ag's filled d levels too high, so such a compound's gap is typically 0.6 to 1.1 eV too narrow, and can close."], "caution": "Some of these results are doubtful; see the notes after them.", "values": {"net_doping_per_cm3": [1e+18, 1e+19, 1e+20, 1e+21], "seebeck_coefficient_microvolt_per_K": {"300 K": [-371, -185, -57, -39], "600 K": [-468, -274, -114, -58], "900 K": [-540, -344, -172, -74]}, "seebeck_coefficient_with_scattering_by_density_of_states_microvolt_per_K": {"300 K": [-320, -137, -23, 79], "600 K": [-406, -213, -52, 77], "900 K": [-466, -270, -92, 51]}, "seebeck_coefficient_by_axis_microvolt_per_K": {"best conducting": {"300 K": [-371, -185, -57, -39], "600 K": [-467, -274, -114, -58], "900 K": [-540, -344, -172, -74]}, "second": {"300 K": [-371, -185, -57, -39], "600 K": [-468, -274, -113, -58], "900 K": [-540, -344, -171, -74]}, "third": {"300 K": [-371, -185, -58, -41], "600 K": [-468, -275, -114, null], "900 K": [-541, -346, -173, null]}}, "conductivity_over_relaxation_time_1e18_per_ohm_m_s": {"300 K": [0.077, 0.75, 6.1, 24], "600 K": [0.067, 0.66, 5.5, 21], "900 K": [0.052, 0.51, 4.2, 18]}, "conductivity_over_relaxation_time_by_axis_1e18_per_ohm_m_s": {"best conducting": {"300 K": [0.1, 1.0, 8.3, 33], "600 K": [0.091, 0.89, 7.4, 29], "900 K": [0.07, 0.68, 5.7, 24]}, "second": {"300 K": [0.096, 0.93, 7.6, 29], "600 K": [0.084, 0.82, 6.8, 26], "900 K": [0.064, 0.63, 5.2, 22]}, "third": {"300 K": [0.031, 0.3, 2.5, 10], "600 K": [0.027, 0.27, 2.2, null], "900 K": [0.021, 0.21, 1.7, null]}}, "undoped_seebeck_coefficient_microvolt_per_K": {"900 K": -594}, "undoped_seebeck_coefficient_with_scattering_by_density_of_states_microvolt_per_K": {"900 K": -1035}, "undoped_seebeck_coefficient_by_axis_microvolt_per_K": {"best conducting": {"900 K": -544}, "second": {"900 K": -534}, "third": {"900 K": -1027}}, "undoped_conductivity_over_relaxation_time_1e18_per_ohm_m_s": {"900 K": 6.2e-05}, "undoped_conductivity_over_relaxation_time_by_axis_1e18_per_ohm_m_s": {"best conducting": {"900 K": 8.6e-05}, "second": {"900 K": 8e-05}, "third": {"900 K": 2.1e-05}}, "undoped_carriers_of_each_sign_per_cm3": {"900 K": 940000000000000.0}, "fermi_level_above_the_conduction_band_bottom_eV": {"300 K": [-0.04, 0.03, 0.17, 0.44], "600 K": [-0.15, -0.03, 0.15, 0.4], "900 K": [-0.3, -0.11, 0.09, 0.36]}, "conductivity_mass_in_electron_masses": {"300 K": [0.37, 0.38, 0.46, 1.2], "600 K": [0.42, 0.43, 0.52, 1.3], "900 K": [0.55, 0.56, 0.67, 1.6]}, "seebeck_mass_in_electron_masses": {"300 K": [0.39, 0.39, 0.42, 1.3], "600 K": [0.41, 0.41, 0.45, 0.99], "900 K": [0.48, 0.48, 0.54, 0.86]}, "highest_power_factor_over_relaxation_time_1e10_W_per_m_K2_s": {"300 K": 3.7, "600 K": 7.3, "900 K": 13}, "doping_at_that_power_factor_per_cm3": {"300 K": 1e+21, "600 K": 9e+20, "900 K": 2e+20}, "seebeck_coefficient_at_that_power_factor_microvolt_per_K": {"300 K": -39, "600 K": -61, "900 K": -138}, "with_a_coefficient_of_at_least_100_microvolt_per_K": {"highest_power_factor_over_relaxation_time_1e10_W_per_m_K2_s": {"300 K": 2.7, "600 K": 7.2}, "doping_at_that_power_factor_per_cm3": {"300 K": 2e+19, "600 K": 6e+19}, "seebeck_coefficient_at_that_power_factor_microvolt_per_K": {"300 K": -139, "600 K": -142}}, "gap_of_these_bands_eV": 1.9}, "structure": {"cell": {"a": 6.092, "b": 10.552, "c": 13.259, "beta": 98.86}, "sites": [["Cu", "4a", 0, 0.0852, 0], ["In", "4a", 0.0405, 0.2483, 0.6358], ["P", "4a", 0.0101, 0.418, 0.0356], ["P", "4a", 0.0626, 0.4172, 0.206], ["S", "4a", 0.1343, 0.4137, 0.4914], ["S", "4a", 0.1741, 0.0971, 0.4891], ["S", "4a", 0.1786, 0.2659, 0.9888], ["S", "4a", 0.396, 0.4245, 0.2485], ["S", "4a", 0.4016, 0.073, 0.2442], ["S", "4a", 0.4282, 0.2469, 0.7451]], "relaxed_in": "r²SCAN+rVV10", "starting_structure": "a calculated one from the Open Quantum Materials Database"}, "ground_state": {"method": "r²SCAN+rVV10", "program": "dft", "energy_above_hull_meV_per_atom": 1, "magnetic_order": "none"}, "notes_on_the_results": {"notes": ["The bands have a gap of 1.90 eV, against a gap of 1.93 eV without spin–orbit coupling.", "The sums count the calculated bands' states within 1.2 eV of the band edges, with BoltzTraP2's limit on the Fermi function's argument (fd._FD_XMAX) set to 60. For the second set, our script finds the mean squared velocity at each energy in bins of 0.005 meV, on up to eight randomly shifted k-meshes.", "BoltzTraP2 interpolated the bands from 205 k-points that symmetry leaves distinct, and misses further points near the edges by about 3 meV. The crystal's lattice planes lie up to 13.1 Å apart, so each k-point near a band edge was put on a line of 12 across the zone, at right angles to those planes. As a check, the sums were repeated with lines of half as many, and with a Fourier series that is smoother from one line to the next, each time with other random shifts. That changes the given tables of Seebeck coefficients and conductivities by 5% or less, with a coefficient's size taken as at least 86 μV/K and at most 500. Any that it changes by over 5%, or doesn't give, is null, as is an axis's coefficient wherever its conductivity is. So is any mass or power factor that rests on one, or itself changes by over 10%, or whose best doping isn't settled.", "The undoped values hang on the gap, and the coefficient above all on the assumption that electrons and holes have the same relaxation time. At 900 K they hold only for a perfect crystal, since a real one's defects can outnumber so few carriers. At 300 and 600 K so few carriers cross the gap that they aren't given.", "The highest power factor is sought among the dopings of 10¹⁷ to 10²¹ per cm³ that give the coefficient the carriers' own sign, and leave the Fermi level within 0.5 eV of the gap. At 300 K it is still rising at one of those limits. At 300 and 600 K its coefficient is under 100 μV/K in size, so the carriers' own conduction of heat would leave a poor thermoelectric."]}, "run_times": {"this_property": ["r²SCAN single point (20 atoms, 32 k-points): 17 s on 4 vCPUs (AMD EPYC).", "r²SCAN single point (20 atoms, 108 k-points): 17 s on 16 vCPUs (AMD EPYC).", "r²SCAN single point with band energies (20 atoms, 32 k-points, bands at 80 k-points): 25 s on 16 vCPUs (AMD EPYC).", "r²SCAN single point with band energies (20 atoms, 32 k-points, bands at 5 k-points): 21 s on 4 vCPUs (AMD EPYC).", "r²SCAN+SOC single point with band energies, 3 runs (20 atoms, 32 k-points): from 23 s (bands at 22 k-points) to 49 s (bands at 61 k-points) on 16 vCPUs (AMD EPYC), summing to 1.7 min.", "r²SCAN+SOC single point with band energies (20 atoms, 32 k-points, bands at 122 k-points): 3.3 min on 16 vCPUs (Intel Xeon).", "BoltzTraP2, band interpolation and Boltzmann transport, 3 runs (20 atoms, 36 bands): from 29 s (118 irreducible k-points) to 33 s (205 irreducible k-points) on 4 vCPUs (AMD EPYC), summing to 94 s.", "Together these used 1.7 vCPU-hours."]}}